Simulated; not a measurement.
{"film": "amorphous In–Sn oxide (In:Sn = 5:1)", "defect": "one H in an oxygen vacancy", "series": "Single H atoms in oxygen vacancies in amorphous In–Sn oxide (In:Sn = 5:1), from site to site", "method": "Plane-wave PAW DFT in our DFT code, at the one k-point (¼, ¼, ¼) and at the film's own fixed lattice. r²SCAN found the structures, with the middle of a smooth cutoff at 330 eV in the searches and then at 540 eV. HSE06, DD-PBE0 and HISS are single points at those structures, at 510 eV. DD-PBE0 has 1/ε∞ = 0.242 of exact exchange, by the film's calculated ε∞, and HISS is a double range-separated hybrid. An even number of electrons was relaxed without spin, and then tested for a lower magnetic state in r²SCAN, but in the hybrids only at saddles with a narrow gap. \"HSE06, relaxed\" is no single point, but has each structure converged again in HSE06. At each charge DFT relaxed starting structures about the site, and for a full shell that stayed there a learned potential proposed more. The lowest form at the site was taken, which needn't be the lowest in the cell. Where hops were searched, it then settled, step by step, into any lower minimum that it reaches with its electrons kept, either over less than 0.2 eV or, if that minimum is no hop away, by a way no higher than its lowest hop. Values are for the settled form unless they say otherwise. Only forms with the H on metal were searched, and a hydroxyl beside trapped electrons may lie lower, as one did by 1.1 eV in r²SCAN in a cell of amorphous SnO₂. Further electrons count as the defect's if a metal within 4.2 Å of the H has a good share of them, so their trap may be a new bond beside it. Some starts at −1 moved metals, an O or the H by 1 to 3 Å to make room for one, and how fast such a form arises is unknown. The learned potential followed up only the first round of those starts, and only where that gave a new or lower form. A formation energy has the Fermi level at the conduction edge, counts O from ½O₂ and H from ½H₂ at rest, and has Kumagai and Oba's correction for a charge's images. A level (q/q′) is the Fermi level at which those charges tie. Levels are counted from the same method's conduction edge in the perfect cell, with its atoms at rest, so a negative one is in the gap and a positive one in the band. That edge is at Γ, from a 2×2×2 mesh. Electrons that spread over more than a quarter of the atoms are the band's, and give no value. Atoms' shares and charges, lengths and harmonic wavenumbers are r²SCAN's. A free energy adds the ideal gas and three modes for each atom that comes or goes, and no other change in the film's vibrations or edges. To see whether the glass itself had relaxed, each full shell's form was undone, with any missing O put back in the best of up to 25 holes. A form one hop away wasn't, and may include such a gain. It's the end of one of the lowest few hops, and others may end lower. A metal counts as bonded to O and to H within 2.65 and 2.45 Å for In and 2.6 and 2.35 Å for Sn. A bond to O is broken or made if it passes that by 0.15 Å on both sides. Coordinates are in Å from the O, the vacant site, the H or the middle of two H.", "film's_making": "The film is modelled by 6 cubic and periodic cells of 155 atoms, with no surface and no hydrogen of their own. They're fully oxidised (In at +3, Sn at +4), so no cation dopes them, and they have no carriers. A learned potential cooled each from a melt, at 30 K/ps from 1,900 to 700 K, at no pressure. Its cations began mixed at random, and cells so small can't show whether they would separate. 3 more of this film's cells were dropped for beginning to crystallise. r²SCAN relaxed the cells to zero pressure, though a cube keeps a shear stress, mostly of 1 to 2 GPa, and aged them: it put a vacancy (neutral, and +2) or a proton at each O, or a hydride beside each metal atom, relaxed, undid that and relaxed again, and kept forms that were over 0.04 eV lower with no O–O or metal–metal bond. A wider search can still find lower ones. A sputtered or ALD film isn't made so, and its structure may differ.", "known_errors": "A random sample of defects was repeated, across some tens of amorphous oxides of In or Sn with various other cations. At the same structures, 34 r²SCAN levels differed in VASP by 0.03 eV, and 70 formation energies by 0.05 (root mean squares; 2 and 4% of the gap). From each method's conduction edge, 136 levels lay on average 0.53 eV higher in r²SCAN than in the RPA with G₀W₀'s edge, and 0.38 higher in HSE06 (20 and 14% of G₀W₀'s gap). DD-PBE0's and HISS's differed from the RPA's by 2 and 4% of it (root mean squares), though their gaps are 19 and 23% wider. None of those was a one-electron level, or that of a hydroxyl's own search. The following tests are of the same methods in amorphous In–Ga–Zn oxides, and not in this film. At 34 sites r²SCAN's search was repeated with twice the effort and another seed. Of their 60 forms, 49 kept their energy within 0.05 eV. Seven came out lower, by up to 0.4 eV (about 30% of r²SCAN's gap), and four higher, by up to 0.75. Forms in five compositions were relaxed again in cells eight times as large, in r²SCAN at the lower cutoff and with no new search. Some bare vacancies then gave their electrons to the band, and fell by 0.4 to 1.5 eV (30% of r²SCAN's gap or more), so the small cell can hold forms that a film wouldn't. They were all three neutral ones whose filled level lay within 0.3 eV of the conduction edge, three of 13 from there to 0.7, and seven of nine at +1 within 0.6, but none of 13 deeper forms. With electrons kept at the defect, 39 levels moved by 0.05 eV (root mean square; 4% of that gap), and 81 formation energies by 0.06, but 20 others, in which more than five atoms move over 0.5 Å, by 0.18 (15%). Those tests were made before starts that rearrange the film were added at −1. With about twice the starts, that form's energy then stayed within 0.05 eV at 11 of 16 sites, fell at two, by up to 0.7 eV (about half of r²SCAN's gap), and rose at three, by up to 0.5. In cells eight times as large, 20 forms with two electrons trapped beside one H were relaxed again too. Five of the nine whose filled level lay over r²SCAN's conduction edge or within 0.3 eV of it gave them to the band, but none of 11 deeper ones. With their electrons kept, their levels moved by 0.05 eV (root mean square; 3% of r²SCAN's gap).", "lab_check": "Nothing that this method gives for defects in this film has been checked against measurements. Against six measured amorphous oxides with Sn or Mg, HSE06's gaps were on average 31% too narrow, and HISS's and DD-PBE0's 12 and 15% off (root mean squares). What follows is of the same method in oxides of In, Ga and Zn alone. We found no measured thermodynamic level or formation energy of this defect in an amorphous film, so those and their trends with composition are unchecked. In crystalline ZnO, r²SCAN makes H on an O site a shallow donor, as is observed. Five of hydrogen's harmonic wavenumbers in crystalline ZnO and In₂O₃ were 5.3% from measured ones in r²SCAN (root mean square, with the stretches' anharmonicity taken out), which just misses our bar of 5%. This defect's two were 8% low and 5% high. HSE06's gap of amorphous InGaZnO₄ is 21% under measured ones, and DD-PBE0's and HISS's are 8 to 9% over.", "cell": {"atoms": "In50 Sn10 O95", "side_Å": 12.63, "film's_density_g/cm³": 6.92}, "site": "cell 1, site 142 (In4), an O that was chosen at random, apart from its cell's others", "that_O_in_the_perfect_film": {"its_metals_(and_how_many_O_each_has)": "In at 2.14 Å (5 O), In at 2.16 Å (6 O), In at 2.20 Å (6 O), In at 2.26 Å (6 O)", "Bader_charge_e": -1.29, "electron's_potential_energy_over_the_mean_at_O_eV": -0.17, "atoms_within_3.5_Å_xyz": "O 0.00 0.00 0.00; In -0.85 1.56 -1.19; In -0.08 -1.58 -1.47; In 2.06 0.06 0.77; In -1.21 0.29 1.89; O 0.84 0.63 2.47; O -1.16 2.28 0.86; O 1.45 -2.33 -0.06; O -1.66 0.04 -2.37; O -0.86 -2.02 2.00; O 1.07 2.43 -1.57; O 1.01 -0.47 -2.92; O -1.53 -2.81 -0.65; In 0.76 2.92 1.42; O 3.23 -0.29 -1.01"}, "cell's_gap_eV": {"r²SCAN": 0.79, "HSE06": 1.71, "DD-PBE0": 2.32, "HISS": 2.64, "HSE06, relaxed": 1.78}, "calculated_static_permittivity_in_the_correction": 17.0, "charges": [{"charge": "+1", "starting_structures": "28", "hydrogen_is": "H on metal", "hydrogen": [{"nearest_O_Å": 2.56, "its_metals": "In at 2.06 Å (4 O), In at 2.13 Å (5 O), In at 2.15 Å (5 O)", "Bader_charge_e": -0.51}], "from_the_chosen_site_Å": 0.34, "film's_change": {"furthest_move": "In by 0.72 Å", "move_over_0.5_Å": "1 In", "bonds_broken": "1 In–O", "bonds_made": "2 In–O"}, "atoms_within_3.5_Å_xyz": "H 0.00 0.00 0.00; In -1.05 1.47 -0.98; In -0.29 -1.69 -1.27; In 1.86 -0.03 1.07; O 1.21 -2.24 0.25; O 0.49 0.58 2.61; O -1.36 2.17 1.00; O -1.85 -0.09 -2.06; O 0.85 2.35 -1.34; O 0.80 -0.55 -2.68; O 3.00 -0.36 -0.75; In -1.87 0.70 2.43; In 0.52 2.82 1.62; O -1.10 -2.18 2.25; O -1.71 -2.88 -0.40; O 2.46 2.10 1.05", "H's_wavenumbers_cm⁻¹": [1108, 914, 628], "formation_energy_eV": {"r²SCAN": 2.87, "HSE06": 2.8, "DD-PBE0": 3.07, "HISS": 3.51, "HSE06, relaxed": 2.82}, "of_which_the_images'_correction_in_r²SCAN_eV": 0.07, "to_add_for_a_free_energy_eV": {"for its H, against 0.05 bar of H₂": {"100 °C": 0.28, "250 °C": 0.4}, "note": "Those two gases can't be in equilibrium together. In H₂, water sets a far lower potential for O, which wasn't calculated."}}, {"charge": "0", "starting_structures": "7, of which 7 gave electrons to the conduction band", "no_form": "r²SCAN found none here, and the hybrids weren't tried."}, {"charge": "−1", "starting_structures": "98, of which 77 gave electrons to the conduction band, 3 trapped their charge elsewhere in the film and 3 went to another place or bonding", "hydrogen_is": "H on metal", "hydrogen": [{"nearest_O_Å": 2.643, "its_metals": "In at 1.95 Å (5 O), In at 2.02 Å (5 O)", "Bader_charge_e": -0.5}], "trapped_electrons": {"of_the_highest_filled_level": "In with 3 O has 17% (and gains 0.58 e), In with 5 O has 15% (and gains 0.51 e)", "closest_of_those_metals": "In–In at 2.70 Å, against 3.20 in the perfect film"}, "from_the_chosen_site_Å": 0.4, "film's_change": {"furthest_move": "O by 2.17 Å", "move_over_0.5_Å": "5 O and 4 In", "bonds_broken": "9 In–O and 1 Sn–O", "bonds_made": "9 In–O"}, "atoms_within_3.5_Å_xyz": "H 0.00 0.00 0.00; In 0.30 -1.53 -1.18; In -0.73 1.60 -1.00; O -1.30 0.04 -2.30; O -0.66 2.40 1.04; In -1.03 0.77 2.46; O 1.74 -2.34 0.15; O 1.38 -0.44 -2.63; O -0.47 -2.05 2.21; O -1.29 -2.71 -0.60; O 1.26 2.47 -1.32; O 1.06 0.28 2.87; O -2.69 -0.29 1.61; In 2.97 0.72 1.34; O -2.96 1.58 -0.77; In -2.36 -2.26 1.11; In 1.37 2.89 1.41", "H's_wavenumbers_cm⁻¹": [1202, 1003, 592], "trapped_electrons'_Kohn–Sham_level_eV": {"r²SCAN": -0.17, "HSE06": -0.73, "DD-PBE0": -1.33, "HISS": -1.35, "HSE06, relaxed": -0.84}, "formation_energy_eV": {"r²SCAN": 6.29, "HSE06": 5.7, "DD-PBE0": 5.44, "HISS": 5.55, "HSE06, relaxed": 5.64}, "of_which_the_images'_correction_in_r²SCAN_eV": 0.07, "to_add_for_a_free_energy_eV": {"note": "Those two gases can't be in equilibrium together. In H₂, water sets a far lower potential for O, which wasn't calculated."}}], "level_(+1/−1)_from_the_conduction_edge_eV": {"r²SCAN": 1.71, "HSE06": 1.45, "DD-PBE0": 1.18, "HISS": 1.02, "HSE06, relaxed": 1.41}, "stable_charge_at_the_conduction_edge,_before_any_hop": {"r²SCAN": "+1", "HSE06": "+1", "DD-PBE0": "+1", "HISS": "+1", "HSE06, relaxed": "+1"}, "those_methods_agree_on_it": true, "formation_energy_of_this_site's_vacancy_with_no_H,_before_any_settling_elsewhere,_by_charge_eV": {"+2": {"r²SCAN": 2.53, "HSE06": 2.53, "DD-PBE0": 3.09, "HISS": 3.7, "HSE06, relaxed": 2.51}, "0": {"r²SCAN": 3.91, "HSE06": 3.72, "DD-PBE0": 3.73, "HISS": 4.3, "HSE06, relaxed": 3.68}}, "energy_of_filling_it_from_H₂,_for_each_H,_with_electrons_at_the_conduction_edge_eV": {"from charge 0 to +1": {"r²SCAN": -1.05, "HSE06": -0.92, "DD-PBE0": -0.65, "HISS": -0.8, "HSE06, relaxed": -0.85}, "from charge +2 to +1": {"r²SCAN": 0.33, "HSE06": 0.27, "DD-PBE0": -0.02, "HISS": -0.19, "HSE06, relaxed": 0.31}}, "repeats": [{"method": "Exact exchange with RPA correlation in our DFT code, on r²SCAN's orbitals, with a screening cutoff of 200 eV and at the same k-point and structures. The program warns of so coarse a mesh, but in one InGaZnO₄ cell a 2×2×2 one moved a level and two barriers by under 0.01 eV (about 1% of a barrier). The gap and the edge are G₀W₀'s, on r²SCAN, with a 2×2×2 mesh and a screening cutoff of 100 eV, and the images' correction is r²SCAN's.", "cell's_gap_eV": 1.91, "level_(+1/−1)_from_the_conduction_edge_eV": 1.15}], "notes": ["At charge −1, in r²SCAN, the highest filled level lies over the conduction edge or within 0.3 eV of it, so in a larger cell the band may take its electrons.", "At charge −1, a start whose charge was trapped further off, and so doesn't count as this defect's, lay 0.6 eV lower in the search.", "At charge −1, a start in which the vacancy or its H went to another place or bonding lay 1.2 eV lower in the search."], "note_on_the_runs": "A run of rough relaxations has up to four, with the time of all and the steps of the longest.", "run_times": ["rough r²SCAN relaxations of a search, in our DFT code, 58 runs (155 atoms): 73 to 1,479 s each on 4 vCPUs (AMD EPYC, AMD EPYC 9755, Intel Xeon).", "relaxations with a learned potential, and not DFT (155 atoms): 8 s on one shared H100.", "r²SCAN relaxation and single point, in our DFT code, 4 runs (155 atoms): 174 to 336 s each on 8 vCPUs (AMD EPYC, AMD EPYC 9755, Intel Xeon).", "single points in HSE06, DD-PBE0, HISS, with the search for lower states, in our DFT code, 3 runs (155 atoms): 43 to 49 s each on one H100.", "HSE06 relaxation and single point, in our DFT code, 3 runs (155 atoms): 20 to 24 s each on one H100.", "r²SCAN force constants by finite differences, in our DFT code, 3 runs (155 atoms): 235 to 357 s each on 8 vCPUs (AMD EPYC, AMD EPYC 9755, Intel Xeon).", "the molecule O₂ in each method, in our DFT code (2 atoms): 290 s on 8 vCPUs (AMD EPYC).", "the molecule H₂ in each method, in our DFT code (2 atoms): 97 s on 8 vCPUs (AMD EPYC).", "single point with r²SCAN, then GW, in our DFT code (155 atoms): 52 s on one H100.", "single point with r²SCAN, then the RPA, in our DFT code, 2 runs (155 atoms): 82 to 84 s each on one H100.", "single points in r²SCAN, HSE06, DD-PBE0, HISS, with the search for lower states, in our DFT code (155 atoms): 1,878 s on 32 vCPUs (AMD EPYC).", "single points in HSE06, with the search for lower states, in our DFT code (155 atoms): 1,528 s on 32 vCPUs (Intel Xeon)."]}